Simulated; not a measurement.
{"formula": "InAlSb2", "space_group": "P-4m2", "property": "surface energy and band edges", "of": {"face": "(0 0 1)", "termination": "half a plane of In, with Sb at 1.69 Å beneath it as cut"}, "method": {"name": "r²SCAN+rVV10 on a slab, with HSE06 for the band edges that are marked so", "program": "dft", "known_error": "In our tests on ten faces, ionisation energies were on average 0.4 eV off in HSE06 and 0.8 in r²SCAN, and up to 1.1 and 1.7 too low (MgO), and seven faces' affinities 0.3 and 0.4 eV off on average, and up to 0.9 and 1.2; the surface energy is untested."}, "notes": ["The band edges are the crystal's own, and leave out the face's states in the gap.", "The cut leaves half of one plane on each side, and a face that ends in a whole plane can have very different values.", "The cut breaks 10.0 In–Sb (2.81 Å) bonds per nm², for the two new faces together.", "The slab is bare and stoichiometric. A learned potential (PET-OMat) chose its cut and starting positions, from which r²SCAN+rVV10 relaxed it, with its middle held. A reconstruction may have been missed.", "The remaining notes are on the crystal's structure and ground state.", "Without spin–orbit coupling, a narrow gap in r²SCAN+rVV10 of a compound of Sb, Te, Hg or Tl can be too wide as well as too narrow.", "With spin–orbit coupling a gap in r²SCAN+rVV10 is usually too narrow, so it needn't be nearer the real one than the gap without."], "caution": "Some of these results are doubtful; see the notes after them.", "structure": {"cell": {"a": 4.476, "c": 6.34}, "sites": [["In", "1a", 0, 0, 0], ["Al", "1c", 0.5, 0.5, 0.5], ["Sb", "2g", 0, 0.5, 0.2669]], "relaxed_in": "r²SCAN+rVV10", "starting_structure": "a calculated one from the Materials Project", "slab": {"atoms": 24, "thickness_A": 19.0, "surface_cell": {"a": 6.33, "b": 6.33, "gamma": 90.0}}}, "values": {"surface_energy_J_per_m2": 0.78, "ionisation_energy_eV": 4.57, "electron_affinity_eV": 3.57, "ionisation_energy_hse06_eV": 4.67, "electron_affinity_hse06_eV": 3.4, "gap_at_face_eV": 0.63, "empty_surface_states_below_conduction_bottom_eV": 0.37, "tensile_surface_stress_averaged_over_directions_N_per_m": 0.5, "outer_atoms_move_out_from_slab_middle_A": {"In": -1.38}}, "ground_state": {"method": "r²SCAN+rVV10", "program": "dft", "energy_above_hull_meV_per_atom": 8, "magnetic_order": "none"}, "notes_on_the_results": {"notes": ["Relaxing moves In atoms by up to 1.4 Å, so the values are of a face that has rearranged, and may no longer end as it was cut.", "The values leave out spin–orbit coupling, which takes the crystal's gap from 1.00 to 0.78 eV, and can move both band edges.", "The remaining notes are on the crystal's structure and ground state.", "The crystal lies 8 meV per atom above another structure of this formula, one from Alexandria in space group I-42d."]}, "run_times": {"this_property": ["The learned potential PET-OMat, first guess at the structure, which DFT may not use (4 atoms): 8 s on 4 vCPUs (Intel Xeon).", "The learned potential PET-OMat, screening and relaxations of candidate slabs, 4 runs (at most 128 atoms): from 37 s (1 face) to 4.8 min (12 faces) on 16 vCPUs (AMD EPYC), summing to 7.2 min.", "r²SCAN+rVV10 single point, 8 runs: from 10 s (24 atoms, 25 k-points, cell with vacuum) to 94 s (48 atoms, 49 k-points, cell with vacuum) on 16 vCPUs (AMD EPYC), summing to 4.1 min.", "r²SCAN+rVV10 single point, 10 runs: from 6 s (4 atoms, 120 k-points) to 54 s (28 atoms, 20 k-points, cell with vacuum) on 4 vCPUs, summing to 3.4 min.", "r²SCAN+rVV10 relaxation in a fixed cell, 4 runs (cell with vacuum): from 11 s (16 atoms, 12 k-points, 4 steps) to 56 s (40 atoms, 12 k-points, 6 steps) on 16 vCPUs, summing to 1.9 min.", "r²SCAN+rVV10 relaxation in a fixed cell, 2 runs (cell with vacuum, 5 steps): 34 s (16 atoms, 9 k-points) and 91 s (28 atoms, 6 k-points) on 4 vCPUs (Intel Xeon 6975P-C).", "r²SCAN+rVV10 single point with band energies, 3 runs (cell with vacuum): from 18 s (24 atoms, 25 k-points, bands at 10 k-points) to 86 s (24 atoms, 35 k-points, bands at 26 k-points) on 16 vCPUs, summing to 2.8 min.", "r²SCAN+rVV10 single point with band energies, 2 runs (4 atoms, bands at 1 k-point): 5 s (108 k-points) and 6 s (64 k-points) on 4 vCPUs (AMD EPYC).", "HSE06 single point with band energies (4 atoms, 108 k-points, bands at 2 k-points): 19 s on 16 vCPUs (Intel Xeon).", "HSE06 single point, 3 runs (cell with vacuum): from 2.3 min (16 atoms, 9 k-points) to 14 min (28 atoms, 6 k-points) on 16 vCPUs (AMD EPYC), summing to 19 min.", "Together these used 9.8 vCPU-hours.", "These runs were for 4 cuts of its faces together."]}}